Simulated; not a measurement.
{"formula": "Mg3ZnO4", "space_group": "P4/mmm", "property": "point defect", "of": {"defect": "interstitial Zn"}, "method": {"name": "HSE06 supercell at one k-point, with the atoms held where r²SCAN left them after a search in PBEsol, and corrected for its size", "program": "VASP 6.6.1, with our DFT code for the band gap and the permittivities, and pydefect 0.10.1 for the correction", "known_error": "This sort of defect wasn't checked systematically, but donors' levels deeper than 0.1 eV were 0.3 eV from measured ones on average, and anion vacancies' 0.5 eV."}, "notes": ["Charges from +2 to 0 were calculated, in a supercell of 96 atoms whose images lie 10.3 Å apart. There, at one mean-value k-point, away from Γ, VASP relaxed six defect structures with PBEsol, and then, with r²SCAN, the best at each charge that the defect held. A relaxation stops, often at its first step in the second functional, once it is predicted to gain under 4 meV more in the first or 8 meV in the second, and that gain is counted. One that runs out of steps may have up to 50 meV left. The size correction (after Kumagai and Oba) uses a static permittivity of 11.9 to 12.4 by axis.", "Each charge's spin was chosen at a k-point that splits degenerate levels, and in PBEsol unless another came close there, so a higher one may be the true one. Only its likeliest places were calculated, so a lower one may have been missed. Only the nearest neighbours are listed, so longer bonds may be left out.", "The remaining notes are on the crystal's structure and ground state.", "The gap in r²SCAN is typically 20 to 30% too narrow, by our tests."], "caution": "Some of these results are doubtful; see the notes after them.", "structure": {"cell": {"a": 2.987, "c": 8.439}, "sites": [["Mg", "1a", 0, 0, 0], ["Mg", "2h", 0.5, 0.5, 0.2505], ["Zn", "1b", 0, 0, 0.5], ["O", "1c", 0.5, 0.5, 0], ["O", "1d", 0.5, 0.5, 0.5], ["O", "2g", 0, 0, 0.2476]], "relaxed_in": "r²SCAN", "starting_structure": "a calculated one from the Alexandria database"}, "values": {"host_band_gap_eV": 4.52, "stable_charges": [2, 1, 0], "further_charges_may_be_stable": true, "transition_levels": [{"charges": "+2/+1", "above_valence_band_eV": 3.73, "below_conduction_band_eV": 0.79}, {"charges": "+1/0", "above_valence_band_eV": 3.99, "below_conduction_band_eV": 0.54}]}, "ground_state": {"method": "r²SCAN", "program": "our DFT code", "energy_above_hull_meV_per_atom": 24, "magnetic_order": "none"}, "notes_on_the_results": {"notes": ["VASP then ran HSE06 on three of the defect's structures and on the perfect cell, with the atoms held. Those are the states that were stable in r²SCAN or might become so, and the hybrid hasn't tested any other charge. The valence-band top is the perfect cell's highest level, moved by r²SCAN's step from its k-point to the true top, and the gap of 4.5 eV is HSE06's by our DFT code.", "As the Fermi level rises through the gap, the defect's charge goes from +2 to +1, then 0. (+2/+1) lies 3.73 eV above the valence-band top and 0.79 eV below the conduction-band bottom. (+1/0) lies 3.99 eV above the valence-band top and 0.54 eV below the conduction-band bottom. No negative state was found to be stable in the gap.", "Counting from the valence-band top, the study from r²SCAN's energies, in the same gap, has (+2/+1) at 3.72 eV; (+1/0) at 3.99 eV.", "At a charge of +2, it has 4 O at 1.84 to 1.99 Å. At a charge of +1, with one unpaired electron and 61% of the atoms' spin on three Zn and two O, it has 4 O at 1.92 to 2.03 Å, 2 Zn at 2.23 Å and 2 Mg at 2.33 Å. At a charge of 0, it has 4 O at 2.01 to 2.06 Å, 2 Zn at 2.19 Å and 2 Mg at 2.32 Å.", "No run was made at a negative charge, since the search stops where PBEsol shows no level of the defect's own for more electrons, so such a state isn't ruled out.", "HSE06 often makes so wide a gap too narrow, by a few tenths of an eV or, in the widest, by over 2 eV, so levels may lie further from one edge or both than is given, and one just inside the true gap may be missed.", "Another form of this crystal is 2 meV per atom lower, so this one may be unstable to a distortion that this supercell can't hold."]}, "run_times": {"this_property": ["Our DFT code, r²SCAN single point (8 atoms, 128 k-points): 5 s on 4 vCPUs (AMD EPYC).", "Our DFT code, HSE06 single point with band energies (8 atoms, 147 k-points, bands at 3 k-points): 23 s on 16 vCPUs (AMD EPYC).", "Our DFT code, r²SCAN single point with band energies (8 atoms, 288 k-points, bands at 4 k-points): 7 s on 4 vCPUs (AMD EPYC).", "Our DFT code, r²SCAN DFPT Γ-point phonons, permittivity and Born charges with their ground state (8 atoms, 128 k-points, further k-points of its own for the field's response): 21 s on 4 vCPUs (AMD EPYC).", "pydefect, finite-size charge corrections, 8 runs: 2 to 3 s each on 4 vCPUs (AMD EPYC), summing to 17 s.", "Its runs, timed or not, include those on the perfect crystal, and the semilocal search for the defect's structures."]}}